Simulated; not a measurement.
{"formula": "SnGeO4", "space_group": "Cmmm", "property": "effective masses", "method": {"name": "r²SCAN without spin–orbit coupling or phonons, as the bare bands' conductivity masses, averaged over each edge's carriers at 300 K", "program": "The DFT code and BoltzTraP2 26.3.1", "known_error": "In our tests against HSE06 with spin–orbit coupling, r²SCAN's mean masses were 8% off for the electrons of 12 semiconductors and 13% off for the holes of nine, which were mostly too light."}, "notes": ["A carrier's mass is the harmonic mean over directions.", "The distance to the next band is the least at one k-point, among the states within 0.1 eV of the edge.", "The remaining notes are on the crystal's structure and ground state.", "The gap of an oxide of Zn, Cd, In or tetravalent Sn in r²SCAN is often half the real one."], "structure": {"cell": {"a": 6.428, "b": 6.544, "c": 3.043}, "sites": [["Sn", "2a", 0, 0, 0], ["Ge", "2c", 0.5, 0, 0.5], ["O", "4h", 0.2084, 0, 0.5], ["O", "4i", 0, 0.3166, 0]], "relaxed_in": "r²SCAN", "starting_structure": "a calculated one from the Open Quantum Materials Database"}, "values": {"electron_mass_mₑ": 0.23, "electron_masses_by_direction_mₑ": {"along c": 0.2, "along a": 0.23, "along b": 0.26}, "electron_density_of_states_mass_mₑ": 0.23, "effective_density_of_conduction_states_at_300_K_per_cm3": 2.7e+18, "conduction_bottom_at": "Γ", "distance_to_the_next_conduction_band_eV": 4.6, "hole_mass_mₑ": 1.5, "hole_masses_by_direction_mₑ": {"along a": 1.3, "along b": 1.4, "along c": 1.9}, "hole_density_of_states_mass_mₑ": 1.5, "effective_density_of_valence_states_at_300_K_per_cm3": 4.4e+19, "valence_top_at": "Γ", "distance_to_the_next_valence_band_eV": 0.62}, "ground_state": {"method": "r²SCAN", "program": "dft", "energy_above_hull_meV_per_atom": 51, "magnetic_order": "none"}, "notes_on_the_results": {"notes": ["The remaining notes are on the crystal's structure and ground state.", "The crystal's relaxation began in space group P2/m with 6 atoms in the primitive cell, and ended within 0.03 Å of the higher symmetry of space group Cmmm."]}, "run_times": {"this_property": ["r²SCAN single point with band energies, 5 runs (6 atoms, 128 k-points): from 7 s (bands at 225 k-points) to 20 s (bands at 320 k-points) on 4 vCPUs, summing to 53 s.", "BoltzTraP2, band interpolation and Boltzmann transport (6 atoms, 2 bands, 490 irreducible k-points): 9 s on 4 vCPUs (Intel Xeon).", "Together these used 4.1 vCPU-minutes."]}}